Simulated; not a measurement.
{"formula": "Fr3BrF2", "space_group": "Immm", "property": "spin–orbit splittings at the band edges", "method": {"name": "r²SCAN with spin–orbit coupling", "program": "dft", "known_error": "In our tests on 11 semiconductors with no atom heavier than tellurium, r²SCAN's split-off energies were typically 5% under the measured ones (in Carrier and Wei, arXiv:cond-mat/0403409), while its gaps are usually too narrow, and its spin splittings have had only one test against measurement (Sakano et al., arXiv:1205.3005)."}, "notes": ["The bands, and so the gap, were made self-consistent with spin–orbit coupling, with no atom moved.", "The crystal has an inversion, which with time reversal keeps every level twofold, so no band's spins are split.", "Coordinates of k are in the reciprocal axes of the conventional cell.", "The remaining notes are on the crystal's structure and ground state.", "Nearly all the compounds of Fr from which the hull is built are copies of like elements' compounds, so a missing competing phase is likelier than usual.", "The gap of a halide in r²SCAN+rVV10 is typically 25 to 35% too narrow, by our tests.", "With spin–orbit coupling a gap in r²SCAN+rVV10 is usually too narrow, so it needn't be nearer the real one than the gap without."], "values": {"r²SCAN_gap_without_the_coupling_eV": 4.58, "r²SCAN_gap_with_the_coupling_eV": 4.39, "valence_top_at": "zone-boundary point k = (0, 0, 1)", "conduction_bottom_at": "Γ", "valence_spin_splitting_meV": 0, "valence_spin_splitting_coefficient_α_eV_Å": 0, "conduction_spin_splitting_meV": 0, "conduction_spin_splitting_coefficient_α_eV_Å": 0}, "structure": {"cell": {"a": 4.673, "b": 6.02, "c": 15.469}, "sites": [["Fr", "2a", 0, 0, 0], ["Fr", "4j", 0.5, 0, 0.3045], ["Br", "2c", 0.5, 0.5, 0], ["F", "4i", 0, 0, 0.1889]], "relaxed_in": "r²SCAN+rVV10", "starting_structure": "a guess, made by putting other elements into another crystal's structure, with its cell estimated from like compounds, by learned potentials and a fit to DFT's volumes"}, "ground_state": {"method": "r²SCAN+rVV10", "program": "dft", "energy_above_hull_meV_per_atom": 39, "magnetic_order": "none"}, "notes_on_the_results": {"notes": ["Without the coupling, neither edge is a threefold level that lies clear of the other bands, so no split-off energy is given."]}, "run_times": {"this_property": ["r²SCAN single point, 2 runs (6 atoms): 10 s (48 k-points) and 20 s (200 k-points) on 4 vCPUs (Intel Xeon).", "r²SCAN single point with band energies, 2 runs (6 atoms, 48 k-points): 10 s (bands at 8 k-points) and 27 s (bands at 62 k-points) on 4 vCPUs (Intel Xeon).", "r²SCAN+SOC single point with band energies (6 atoms, 48 k-points, with a search for the band edges over many further k-points): 79 s on 16 vCPUs (Intel Xeon).", "Together these used 26 vCPU-minutes."]}}